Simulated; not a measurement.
{"formula": "Pt2Te2Se", "space_group": "R-3m", "property": "orbital make-up of the electronic states", "method": {"name": "r²SCAN+rVV10, with Löwdin's projections of the states", "program": "our DFT code", "known_error": "In our tests on 61 crystals, our DFT code and VASP agreed within 0.05 eV on a centre and 1 point on a share nine times in ten, but another choice of orbitals often changes a share by 10 to 60% of itself, and typically moves a centre by 0.1 eV, or by 0.3 for an early metal's d and 0.7 for a metal's p."}, "notes": ["Our DFT code projects the states on free atoms' orbitals, made orthogonal by Löwdin's method, and our own script averages over energy, so counts and shares are approximate.", "A shell's centre is the mean energy of the middle 80% of its filled states, over all its element's atoms, and its marks are the means around their 10% and 90% points. Its count includes its share of the bonds, so a formally empty shell has one too.", "Energies are from the Fermi level, and states are counted down to −12 eV, or −17 for Te 5s, Te 5p and Se 4p. A shell may have gaps between its marks, so its centre is a mean and needn't be a level. Weight in a distant band can pull a mark far out, and the centre too.", "Densities of states are of both spins, and are converged to about 5%, except beside narrow peaks and in dips. Those at the Fermi level are averaged over about 0.1 eV, so beside a steep edge they take in its tail.", "The rest of the states lies in shells that aren't named, such as most elements' outer s, or in no orbital, as between the atoms. Most metals' empty p shells aren't projected on, so their neighbours' counts and shares take in part of that weight.", "These states are calculated without spin–orbit coupling, which would split Pt 5d, Se 4p and Te 5p."], "structure": {"cell": {"a": 3.923, "c": 51.3}, "sites": [["Pt", "6c", 0, 0, 0.0533], ["Pt", "6c", 0, 0, 0.1521], ["Te", "6c", 0, 0, 0.3602], ["Te", "6c", 0, 0, 0.4607], ["Se", "6c", 0, 0, 0.2551]], "relaxed_in": "r²SCAN+rVV10", "starting_structure": "a calculated one, made by putting other elements into a structure from the Materials Project or the Crystallography Open Database and relaxing it with the learned potential PET-OMat"}, "values": {"filled_shells": {"Pt 5d": {"electrons_per_atom": 8.7, "centre_eV": -3.9, "lower_mark_eV": -5.9, "upper_mark_eV": -1.9}, "Te 5s": {"electrons_per_atom": 1.9, "centre_eV": -11.97, "lower_mark_eV": -13.1, "upper_mark_eV": -6.1}, "Te 5p": {"electrons_per_atom": 4.0, "centre_eV": -3.94, "lower_mark_eV": -6.6, "upper_mark_eV": -0.9}, "Se 4p": {"electrons_per_atom": 4.4, "centre_eV": -3.79, "lower_mark_eV": -6.5, "upper_mark_eV": -1.3}}, "states_at_the_fermi_level_per_eV_per_atom": 0.27, "mean_states_per_eV_per_atom_in_ranges_from_the_fermi_level": {"−1.5 to 0 eV": 0.41, "−0.3 to 0 eV": 0.29, "0 to 0.3 eV": 0.27, "0 to 1.5 eV": 0.5}, "shares_at_the_fermi_level_percent": {"Te 5p": 53, "Pt 5d": 27, "Se 4p": 10, "Te 5s": 2, "the rest": 8}, "states_at_the_fermi_level_per_eV_per_atom_of_its_element": {"Pt 5d": 0.18, "Te 5s": 0.015, "Te 5p": 0.35, "Se 4p": 0.13}}, "ground_state": {"method": "r²SCAN+rVV10", "program": "our DFT code", "energy_above_hull_meV_per_atom": 23, "magnetic_order": "none"}, "notes_on_the_results": {"notes": ["Within 1.5 eV of the Fermi level the density of states, per eV and atom and averaged over about 0.1 eV, is highest (0.69) at +1.40 eV. Within 1.5 eV of the Fermi level it is lowest (0.25) at +0.10 eV."]}, "run_times": {"this_property": ["Our DFT code, r²SCAN+rVV10 single point with density of states (10 atoms, 11×11×11 k-mesh, 19×19×19 k-mesh for the density of states): 79 s on 16 vCPUs (AMD EPYC)."]}}